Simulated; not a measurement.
{"formula": "KCl", "space_group": "Fm-3m", "property": "the elastic constants, and the bulk, shear and Young's moduli, in a hybrid", "method": {"name": "small strains in a hybrid, starting from the crystal as relaxed in B3LYP", "program": "dft", "run_in": "B3LYP", "as_run": ["The DFT code strained the relaxed crystal in B3LYP. Its stresses are corrected for a coarse k-mesh by runs of r²SCAN."], "in_general": "The crystal is strained slightly along each independent direction, in the hybrid that relaxed it and its own magnetic order. Each cell's atoms are relaxed on a coarse k-mesh, and r²SCAN's change of stress on a fine one corrects for that, except in a magnetic or correlated insulator, or where a strain nearly closes r²SCAN's gap. The moduli are Hill's means at 0 K. The DFT code relaxes the crystal and each strained cell's atoms, and gives the stresses. Our own scripts combine them and fit the constants."}, "notes": ["The DFT code strained the relaxed crystal in B3LYP. Its stresses are corrected for a coarse k-mesh by runs of r²SCAN."], "structure": {"cell": {"a": 6.399}, "sites": [["K", "4a", 0, 0, 0], ["Cl", "4b", 0.5, 0.5, 0.5]], "relaxed_in": "B3LYP", "starting_structure": "a measured one from the Crystallography Open Database"}, "values": {"bulk_modulus_in_GPa": 17, "shear_modulus_in_GPa": 10, "Young's_modulus_in_GPa": 24}, "notes_on_the_results": {"notes": ["Elastic constants in GPa (atoms relaxed under strains of about 1%): C₁₁ = 36.8, C₁₂ = 6.4, C₄₄ = 7.0.", "A polycrystal, by Hill's mean: bulk modulus 16.6 GPa, shear modulus 9.6 GPa, Young's modulus 24.2 GPa, Poisson's ratio 0.26.", "Held at the hybrid's lattice and not its own, and with its atoms relaxed, r²SCAN gives a bulk modulus of 14.9 GPa and a shear modulus of 9.4 GPa."]}, "run_times": {"this_calculation": ["r²SCAN relaxation in a fixed cell for the elastic constants, 3 runs (2 atoms, 7×7×7 k-mesh, 1 step): 3 to 4 s each on 4 vCPUs (AMD EPYC), summing to 10 s.", "B3LYP relaxation in a fixed cell for the elastic constants, 2 runs (2 atoms, 4×4×4 k-mesh, 1 step): 6 s each on 16 vCPUs (AMD EPYC).", "r²SCAN single point for the elastic constants, 4 runs (2 atoms): from 2 s (4×4×4 k-mesh) to 3 s (7×7×7 k-mesh) on 4 vCPUs, summing to 9 s.", "Together these used 4.5 vCPU-minutes."]}}